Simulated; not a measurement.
{"formula": "BaTiSi3O9", "space_group": "P-6c2", "property": "spin–orbit splittings at the band edges", "method": {"name": "r²SCAN with spin–orbit coupling", "program": "dft", "known_error": "In our tests on 11 semiconductors with no atom heavier than tellurium, r²SCAN's split-off energies were typically 5% under the measured ones (in Carrier and Wei, arXiv:cond-mat/0403409), while its gaps are usually too narrow, and its spin splittings have had only one test against measurement (Sakano et al., arXiv:1205.3005)."}, "notes": ["The bands, and so the gap, were made self-consistent with spin–orbit coupling, with no atom moved.", "The remaining notes are on the crystal's structure and ground state.", "In a wide-gap oxide of Ti, V, Nb, Ta, Mo or W, the gap in r²SCAN is typically 0 to 15% below the measured edge of absorption, by our tests."], "structure": {"cell": {"a": 6.653, "c": 9.797}, "sites": [["Ba", "2a", 0, 0, 0], ["Ti", "2c", "1/3", "2/3", 0], ["Si", "6k", 0.448, 0.0443, 0.25], ["O", "6k", 0.4124, 0.2723, 0.25], ["O", "12l", 0.0969, 0.421, 0.1131]], "relaxed_in": "r²SCAN", "starting_structure": "a measured one from the Crystallography Open Database"}, "values": {"r²SCAN_gap_without_the_coupling_eV": 3.69, "r²SCAN_gap_with_the_coupling_eV": 3.69, "valence_top_at": "K", "conduction_bottom_at": "Γ", "valence_spin_splitting_meV": 6, "conduction_spin_splitting_meV": 0, "conduction_spin_splitting_coefficient_α_eV_Å": "under 0.05"}, "ground_state": {"method": "r²SCAN", "program": "dft", "energy_above_hull_meV_per_atom": 0, "magnetic_order": "none"}, "notes_on_the_results": {"notes": ["Without the coupling, neither edge is a threefold level that lies clear of the other bands, so no split-off energy is given.", "Spins at the valence edge: the band's two branches lie 5.6 meV apart. The edge is a valley away from the k-points at which time reversal makes them meet, so it has no Rashba coefficient.", "Spins at the conduction edge: the band's two branches lie within 1 meV of each other. Near Γ they have no splitting that is linear in k, or one with a coefficient under 0.05 eV Å."]}, "run_times": {"this_property": ["r²SCAN+SOC single point with band energies (28 atoms, 48 k-points, with a search for the band edges): 7.3 min on 16 vCPUs (Intel Xeon)."]}}